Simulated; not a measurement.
{"formula": "Hf5TaN6", "space_group": "C2/m", "property": "Bader charges", "method": {"name": "r²SCAN, with Bader's analysis of the density", "program": "our DFT code", "known_error": "In our tests on over 100 crystals, our DFT code's and VASP's mean charges of an element differed by 0.01 e in the median, and by about 0.3 e at most, in perchlorates, where our DFT code's match a calculation with all the electrons."}, "notes": ["A Bader charge is not an oxidation state: in a salt it's usually smaller, and in an alloy it also counts how the atoms share the space.", "Our own script averages the atoms' charges, and gives any maximum of the density on a bond between two like atoms of a non-metal or metalloid to those atoms.", "Electrons between the atoms, as in an electride, count as an atom's unless the density has a maximum there.", "The values leave out spin–orbit coupling."], "structure": {"cell": {"a": 5.521, "b": 9.557, "c": 5.503, "beta": 109.32}, "sites": [["Hf", "2a", 0, 0, 0], ["Hf", "4g", 0, 0.3369, 0], ["Hf", "4h", 0, 0.1662, 0.5], ["Ta", "2d", 0, 0.5, 0.5], ["N", "4i", 0.2461, 0, 0.7506], ["N", "8j", 0.2472, 0.1689, 0.248]], "relaxed_in": "r²SCAN", "starting_structure": "a calculated one from the Alexandria database"}, "values": {"mean_charges_e": {"Hf": 2.06, "Ta": 1.68, "N": -2.0}, "mean_basin_volumes_Å3": {"Hf": 10.8, "Ta": 12.6, "N": 11.7}}, "ground_state": {"method": "r²SCAN", "program": "our DFT code", "energy_above_hull_meV_per_atom": 88, "magnetic_order": "none"}, "run_times": {"this_property": ["Our DFT code, r²SCAN single point with Bader charges (12 atoms, 9×9×9 k-mesh): 25 s on 16 vCPUs (AMD EPYC)."]}}